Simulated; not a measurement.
{"reaction": "SnH3(NEt2) → SnH4 + EtN=CHMe", "what": "β-Hydride elimination from NEt2 in (diethylamido)trihydridotin, in the gas", "ligands": {"NEt2": "diethylamido"}, "about": "Each species is calculated as one uncharged molecule in vacuum, in its lowest form found, whatever its form in a real solid, liquid or vapour. Molecules are chosen to fill series, and some have never been made.", "series": ["β-Hydride elimination from NEt2 in MH3(NEt2), in the gas", "β-Hydride elimination from X in SnH3X, in the gas", "β-Hydride elimination from NEt2 in Sn(NEt2)Z3, in the gas"], "method": {"program": "The DFT code, in Gaussian basis sets, with all electrons and scalar relativity (X2C).", "structures": "Shapes, conformers and spins were searched with the learned potential OrbMol-v2. The lowest few of each spin were then relaxed in PBE0-D3(BJ), which also gave the harmonic vibrations. That used x2c-TZVPPall on C and H, and the energies' basis on other atoms.", "energies": "Single points on those structures, each with a search for lower electronic states, in x2c-TZVPPall (quadruple zeta from K on) with added diffuse functions, and with no counterpoise correction. Open shells are unrestricted, and so is a singlet where that lowers it. Each species has the spin that is lowest in ωB97M-V, which is the main method. ωB97M(2) is a double hybrid.", "CCSD(T)": "On restricted Hartree–Fock orbitals, in x2c-TZVPPall, plus MP2's change on going to x2c-QZVPPall with added diffuse functions. Hf to Hg instead have cc-pwCVTZ-PP and cc-pwCVQZ-PP, with core potentials. The valence is correlated, with any shells just under it, and the rest is frozen. It isn't extrapolated to a complete basis.", "thermal_terms": "An ideal gas at 1 bar, of rigid rotors with PBE0-D3(BJ)'s unscaled harmonic vibrations. The entropy of modes under about 100 cm⁻¹ is damped by Grimme's formula. Only one conformer counts, so entropies and free energies of floppy molecules are rough. All the methods share these terms, and the spin–orbit shift.", "charges_and_bond_orders": "Intrinsic charges and spin populations come from the DFT code's own form of intrinsic atomic orbitals, and bond orders are Wiberg–Mayer indices in similar orbitals.", "spin_orbit_coupling": "Its shift is that of self-consistent two-component PBE0, in a triple-zeta basis with spin–orbit core potentials on heavy atoms. A light degenerate radical has its first-order lowering instead, and a free F, Cl or Br atom has its hydride's shift plus that lowering (an atom's from the DFT code's built-in PBE atom)."}, "check_against_measurements": "This kind of step is unchecked, as the check had no such case. On 16 measured enthalpies of reductive elimination (of H2, CH4, SiH4 or a halogen, mostly from groups 13 and 14), ωB97M-V is off by a mean of 11 kJ/mol (3.7%), and passes the marks that were set beforehand.", "check_of_the_search": "Of 139 random reactions that were searched again, with 2.5 times the effort and other random starts, 0 of 263 species and 2 of 32 saddles came out over 4 kJ/mol lower. The largest fall in a barrier was 41 kJ/mol (13%). The reaction enthalpies moved by a mean of 0.1 kJ/mol (0.04%). That leaves out 1 whose repeat hadn't ended.", "products_less_reactants": {"enthalpy_at_298_K_kJ_per_mol": {"ωB97M-V": 57.2, "PBE0-D3(BJ)": 63.1, "r²SCAN-D4": 56.0, "ωB97M(2)": 59.2, "CCSD(T)": 59.3}, "agreement": "The 5 values agree on its sign. They span 7 kJ/mol, or 12% of ωB97M-V's.", "its_parts_kJ_per_mol": {"ωB97M-V electronic energy": 74.8, "spin–orbit shift": -0.1, "PBE0-D3(BJ) zero-point energy": -20.1, "heating to 298 K": 2.6}, "PBE0-D3(BJ)_entropy_at_298_K_J_per_mol_K": 150, "ωB97M-V_Gibbs_energy_at_1_bar_kJ_per_mol": {"298 K": 13, "500 K": -19, "700 K": -50}, "D3(BJ)_dispersion's_part_of_PBE0's_value_kJ_per_mol": 15.8}, "barrier": {"path": "One step, in the reactant's spin, in which a hydrogen moves from the ligand's β carbon to the centre, through a four-membered ring. No other mechanism was searched, and one may be faster.", "search": "It's the lowest found in 24 tries with the learned potential OrbMol-v2, refined in PBE0-D3(BJ). Only the potential's own saddle, which lies close by, was followed downhill to both sides.", "check_against_measurements": "This reaction counts as unchecked, as the check had too few cases like it. A check on 9 measured activation energies (of β-hydride elimination from alkyls of B, Al and Ga, and of the decay of SiH4, Si2H6 and GeH4) missed its marks, as only 5 gave a saddle in PBE0. With ωB97M-V added for such saddles, 9 of the same cases give one, and ωB97M-V is off by a mean of 10 kJ/mol (6.3%), and most on Si2H6, whose saddle lies under its products. Its changes between like molecules are 83% off, and too few are clear for a verdict.", "from_the_separate_reactants_to_the_saddle_without_tunnelling": {"enthalpy_at_298_K_kJ_per_mol": {"ωB97M-V": 247.5, "PBE0-D3(BJ)": 238.1, "r²SCAN-D4": 226.5, "ωB97M(2)": 251.8, "CCSD(T)": 250.8}, "agreement": "The 5 values agree on its sign. They span 25 kJ/mol, or 10% of ωB97M-V's.", "its_parts_kJ_per_mol": {"ωB97M-V electronic energy": 265.1, "spin–orbit shift": 0.0, "PBE0-D3(BJ) zero-point energy": -16.6, "heating to 298 K": -1.1}, "PBE0-D3(BJ)_entropy_at_298_K_J_per_mol_K": -8, "ωB97M-V_Gibbs_energy_at_1_bar_kJ_per_mol": {"298 K": 250, "500 K": 250, "700 K": 250}, "D3(BJ)_dispersion's_part_of_PBE0's_value_kJ_per_mol": 0.7}, "saddle_in_PBE0-D3(BJ)": {"imaginary_wavenumber_cm⁻¹": 1033, "breaking": [{"bond": "C–H", "length_Å": 1.499, "order": 0.39}, {"bond": "Sn–N", "length_Å": 2.352, "order": 0.31}], "forming": [{"bond": "Sn–H", "length_Å": 1.947, "order": 0.37}], "moving_hydrogen's_intrinsic_charge_e": -0.13, "centre's_intrinsic_charge_e": 0.85, "atoms_Å": "Sn 0.000 0.000 0.000; H 0.520 0.280 -1.603; H 0.344 1.482 0.869; H -1.608 -0.392 0.424; C 2.259 -2.892 1.212; C 0.971 -2.221 0.821; N 0.423 -2.278 -0.405; C 1.330 -2.460 -1.509; C 0.560 -2.607 -2.805; H 2.097 -3.974 1.158; H 3.078 -2.637 0.543; H 2.535 -2.634 2.234; H 1.395 -0.809 1.092; H 0.236 -2.238 1.628; H 1.965 -3.343 -1.366; H 2.030 -1.603 -1.599; H -0.048 -1.721 -2.998; H -0.111 -3.464 -2.748; H 1.236 -2.747 -3.650"}}, "rates": {"method": "Transition-state theory for this one path, with no tunnelling or recrossing. It's capped where the step or its reverse would outrun the collisions of hard spheres 5 Å across. It's the forward rate alone, in the high-pressure limit, so a small molecule at a reactor's pressure can be far slower, and a surface far faster. The rates aren't checked against measurements, and an error of 10 kJ/mol changes one 8-fold at 300 °C. The methods share their entropies, whose error can be tenfold too, and isn't in the spread.", "200 °C": {"log10_of_the_rate_per_s": {"ωB97M-V": -14.6, "PBE0-D3(BJ)": -13.6, "r²SCAN-D4": -12.3, "ωB97M(2)": -15.1, "CCSD(T)": -15.0}, "spread_across_methods_in_powers_of_ten": 2.8, "in_ωB97M-V": {"set_by": "the saddle", "ΔH_kJ_per_mol": 247, "log10_of_the_prefactor_of_exp(−ΔH/RT)_per_s": 12.7}}, "300 °C": {"log10_of_the_rate_per_s": {"ωB97M-V": -9.7, "PBE0-D3(BJ)": -8.9, "r²SCAN-D4": -7.8, "ωB97M(2)": -10.1, "CCSD(T)": -10.0}, "spread_across_methods_in_powers_of_ten": 2.3, "in_ωB97M-V": {"set_by": "the saddle", "ΔH_kJ_per_mol": 247, "log10_of_the_prefactor_of_exp(−ΔH/RT)_per_s": 12.8}}, "400 °C": {"log10_of_the_rate_per_s": {"ωB97M-V": -6.3, "PBE0-D3(BJ)": -5.6, "r²SCAN-D4": -4.7, "ωB97M(2)": -6.6, "CCSD(T)": -6.5}, "spread_across_methods_in_powers_of_ten": 2.0, "in_ωB97M-V": {"set_by": "the saddle", "ΔH_kJ_per_mol": 247, "log10_of_the_prefactor_of_exp(−ΔH/RT)_per_s": 12.9}}}, "species": [{"species": "SnH3(NEt2)", "name": "(diethylamido)trihydridotin", "formula": "C4H13NSn", "spin": "singlet", "starts_relaxed": {"by the learned potential": 32, "by DFT, until clearly higher": 3}, "in_PBE0-D3(BJ)": {"bonds_to_the_centre": [{"ligand": "H", "count": 2, "distances_Å": {"Sn–H": 1.707}, "bond_order": 0.94, "relaxed_force_constant_N_per_m": 219, "ligand's_intrinsic_charge_e": -0.14}, {"ligand": "H", "count": 1, "distances_Å": {"Sn–H": 1.719}, "bond_order": 0.91, "relaxed_force_constant_N_per_m": 208, "ligand's_intrinsic_charge_e": -0.16}, {"ligand": "NEt2", "count": 1, "distances_Å": {"Sn–N": 2.038}, "bond_order": 0.82, "relaxed_force_constant_N_per_m": 257, "ligand's_intrinsic_charge_e": -0.35}], "angles_degrees": {"H–Sn–H": [109, 111], "H–Sn–N": [105, 109, 112]}, "centre's_charge_e": {"intrinsic": 0.79, "Bader": 1.59}, "dipole_moment_D": 0.52, "highest_filled_level_eV": -5.99, "orbital_gap_eV": 5.71, "zero_point_energy_kJ_per_mol": 416.1, "entropy_at_298_K_J_per_mol_K": 409, "strongest_harmonic_infrared_bands_[cm⁻¹,km/mol]": [[690, 210], [1892, 167], [1945, 278], [2997, 99], [3108, 80]], "atoms_Å": "Sn 0.000 0.000 0.000; H -1.240 0.345 -1.122; H 1.429 0.836 -0.462; H -0.469 0.422 1.587; C 1.997 -2.325 1.902; C 0.591 -2.576 1.370; N 0.291 -2.017 0.067; C 1.018 -2.644 -1.016; C 0.482 -2.252 -2.377; H 2.759 -2.732 1.235; H 2.188 -1.254 2.014; H 2.130 -2.790 2.881; H -0.136 -2.188 2.090; H 0.417 -3.660 1.319; H 0.918 -3.732 -0.895; H 2.101 -2.436 -0.990; H 0.636 -1.189 -2.585; H -0.588 -2.458 -2.446; H 0.996 -2.805 -3.165"}}, {"species": "SnH4", "name": "tin tetrahydride", "formula": "H4Sn", "spin": "singlet", "starts_relaxed": {"by the learned potential": 16, "by DFT, until clearly higher": 3}, "in_PBE0-D3(BJ)": {"bonds_to_the_centre": [{"ligand": "H", "count": 4, "distances_Å": {"Sn–H": 1.706}, "bond_order": 0.96, "relaxed_force_constant_N_per_m": 222, "ligand's_intrinsic_charge_e": -0.14}], "angles_degrees": {"H–Sn–H": [109, 110]}, "centre's_charge_e": {"intrinsic": 0.55, "Bader": 1.38}, "dipole_moment_D": 0.0, "highest_filled_level_eV": -9.16, "orbital_gap_eV": 8.84, "zero_point_energy_kJ_per_mol": 68.0, "entropy_at_298_K_J_per_mol_K": 229, "strongest_harmonic_infrared_bands_[cm⁻¹,km/mol]": [[682, 427], [1955, 525]], "atoms_Å": "Sn 0.000 0.000 0.000; H 1.240 -0.938 -0.701; H 0.524 1.616 0.150; H -0.377 -0.620 1.543; H -1.387 -0.060 -0.990"}}, {"species": "EtN=CHMe", "name": "N-ethylethanimine", "formula": "C4H9N", "smiles": "CC=NCC", "spin": "singlet"}], "run_times": ["search over shapes, conformers and spins, with the learned potential OrbMol-v2, 3 runs (5 to 19 atoms): 14 to 117 s each on 4 vCPUs (AMD EPYC).", "PBE0-D3(BJ) relaxations and vibrations, in the DFT code (19 atoms): 330 s on 8 vCPUs (AMD EPYC).", "single points in four functionals, with PBE0's charges and bond orders, in the DFT code, 2 runs (19 atoms): 118 to 125 s each on 8 vCPUs (AMD EPYC).", "PBE0-D3(BJ) relaxations and vibrations, in the DFT code, 2 runs (5 to 14 atoms): 23 to 61 s each on 4 vCPUs (AMD EPYC).", "single points in four functionals, with PBE0's charges and bond orders, in the DFT code, 2 runs (5 to 14 atoms): 25 to 47 s each on 4 vCPUs (AMD EPYC).", "PBE0 single points without and with spin–orbit coupling, in the DFT code, 2 runs (19 atoms): 15 to 17 s each on 8 vCPUs (AMD EPYC).", "CCSD(T) in a triple-zeta basis, and MP2 in a quadruple-zeta one, in the DFT code, 3 runs (14 to 19 atoms): 19 to 317 s each on 16 vCPUs (AMD EPYC).", "PBE0 single points without and with spin–orbit coupling, in the DFT code, 2 runs (5 to 14 atoms): 5 to 7 s each on 4 vCPUs (AMD EPYC).", "CCSD(T) in a triple-zeta basis, and MP2 in a quadruple-zeta one, in the DFT code (5 atoms): 11 s on 4 vCPUs (AMD EPYC).", "search for the saddle point, with the learned potential OrbMol-v2 (19 atoms): 474 s on 4 vCPUs (AMD EPYC).", "PBE0-D3(BJ) saddle search and vibrations, in the DFT code (19 atoms): 122 s on 8 vCPUs (AMD EPYC)."]}